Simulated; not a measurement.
{"formula": "BaSrNH", "space_group": "R3m", "property": "refractive index and optical absorption", "method": {"name": "r²SCAN by independent particles, moved to HSE06's gap, without excitons, local fields, phonons or spin–orbit coupling", "program": "dft", "known_error": "In our tests on 54 crystals with direct gaps over 1.2 eV, it missed the refractive index measured below the gap by 3% on average, while Abbe numbers were about a quarter too high, and absorption near the edge was often only half the measured."}, "notes": ["The onsets share the error of HSE06's gap. In our tests on 150 semiconductors to which it gave 1 to 4 eV, HSE06 missed the measured gap by 0.3 eV on average, and was up to about 1 eV too narrow in ionic ones.", "Coordinates of k are in the reciprocal axes of the conventional cell.", "The remaining notes are on the crystal's structure and ground state.", "The gap in r²SCAN is typically 20 to 30% too narrow, by our tests."], "values": {"refractive_index_at_long_wavelengths": 2.31, "electronic_permittivity": 5.35, "refractive_index_at_589_nm": 2.55, "refractive_index_at_589_nm_by_polarisation": {"across c": 2.56, "along c": 2.54}, "birefringence_at_long_wavelengths": 0.017, "birefringence_at_589_nm": 0.021, "abbe_number": null, "onset_of_direct_absorption_at_1_per_μm_eV": 2.68, "onset_above_band_gap_eV": 0.11, "onset_of_direct_absorption_at_10_per_μm_eV": 2.98, "direct_absorption_at_589_nm_per_μm": 0, "efficiency_of_an_ideal_solar_cell_0.5_μm_thick_by_direct_absorption_percent": 8.7}, "structure": {"cell": {"a": 3.883, "c": 20.001}, "sites": [["Ba", "3a", 0, 0, 0], ["Sr", "3a", 0, 0, 0.4771], ["N", "3a", 0, 0, 0.7404], ["H", "3a", 0, 0, 0.2254]], "relaxed_in": "r²SCAN", "starting_structure": "a calculated one, made by putting other elements into a structure from the Materials Project or the Crystallography Open Database and relaxing it with the learned potential PET-OMat"}, "ground_state": {"method": "r²SCAN", "program": "dft", "energy_above_hull_meV_per_atom": 9, "magnetic_order": "none"}, "notes_on_the_results": {"notes": ["Every transition is moved up by 0.62 eV, which makes the least direct gap 2.67 eV, as in HSE06. The band gap in HSE06 is 2.58 eV, and without phonons nothing is absorbed between the two.", "The transition across r²SCAN's least direct gap, at the zone-boundary point k = (0, 0.5, 1), is weak: its Kane energy 2|p|²/m is 0.08 eV, as a mean over polarisations (0.06 across c and 0.12 along c). No transition at that point up to 3.0 eV higher has a mean Kane energy of 1 eV.", "Up to 10 eV, the mean ε₂, smoothed by 0.1 eV, has peaks of 9.1 at 3.6 eV, 4.9 at 5.1 eV, 4.9 at 6.2 eV and 4.0 at 7.3 eV.", "The mean index rises by 0.2883 from 656 to 486 nm, for an Abbe number of 5.4, which doesn't count, since the crystal absorbs at or near those wavelengths.", "Sunlight (AM1.5G) offers 5.3 mA/cm² above the band gap of 2.58 eV, of which a film 500 nm thick on a mirror, with no reflection at its front, absorbs 4.1 by direct transitions. With only the radiative loss of a perfect absorber with that gap, a film's efficiency would be 8.7%."]}, "run_times": {"this_property": ["HSE06 single point with band energies (4 atoms, 108 k-points, bands at 3 k-points): 13 s on 16 vCPUs (Intel Xeon).", "r²SCAN single point with independent-particle optics (4 atoms, 196 k-points, 41 bands, k·p interpolation between the k-points): 21 s on 4 vCPUs (Intel Xeon).", "r²SCAN single point with independent-particle optics (4 atoms, 196 k-points, 1 k-point for the optics, 18 empty bands): 9 s on 4 vCPUs (Intel Xeon).", "Together these used 5.5 vCPU-minutes."]}}